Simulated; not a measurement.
{"formula": "CsBi3Se5", "space_group": "Pnma", "property": "the gap in a hybrid whose exact exchange follows the crystal's screening at every distance", "method": {"name": "a range-separated dielectric-dependent hybrid, starting from the crystal as relaxed in r²SCAN+rVV10", "program": "dft", "run_in": "DD-RSH-CAM with r²SCAN's spin–orbit coupling", "in_general": "DD-RSH-CAM (Chen et al., 2018, Phys. Rev. Materials 2, 073803) has full exact exchange at short range, and at long range a share 1/ε∞, by r²SCAN. Elements beyond Ni bring spin–orbit coupling, except beside some lanthanides. Zero-point motion is omitted. On 37 semiconductors without O or Cu, at measured cells, its mean error was 0.16 eV, and plain HSE06's 0.22. Many oxides' gaps are 0.5 to 1 eV too wide. The DFT code gives the permittivity, the screening and the levels. Our own scripts fit the range, and find the band edges, taking levels between the k-mesh's points from a like hybrid of shorter range."}, "caution": "Some of these results are doubtful; see the notes after them.", "values": {"band_gap_by_DD-RSH-CAM_in_eV": 0.99, "excess_of_the_least_direct_gap_over_the_band_gap_by_DD-RSH-CAM_in_eV": null, "electronic_permittivity_by_r²SCAN": 10.53, "inverse_range_of_the_screening_in_Å⁻¹": 1.13}, "structure": {"cell": {"a": 22.584, "b": 4.148, "c": 12.421}, "sites": [["Cs", "4c", 0.2124, 0.25, 0.0108], ["Bi", "4c", 0.0252, 0.25, 0.1369], ["Bi", "4c", 0.1237, 0.25, 0.6968], ["Bi", "4c", 0.4254, 0.25, 0.9078], ["Se", "4c", 0.0623, 0.25, 0.9151], ["Se", "4c", 0.1558, 0.25, 0.4733], ["Se", "4c", 0.3004, 0.25, 0.2541], ["Se", "4c", 0.387, 0.25, 0.695], ["Se", "4c", 0.4805, 0.25, 0.1392]], "relaxed_in": "r²SCAN+rVV10", "starting_structure": "a measured one from the Crystallography Open Database"}, "notes_on_the_results": {"notes": ["The DFT code calculated the crystal as relaxed in r²SCAN+rVV10, with no atom moved, and made its orbitals self-consistent in the dielectric-dependent hybrid DD-RSH-CAM. Here its share of exact exchange falls from 100% at short range to 9.5% at long range, and the rest is PBE's. The share is half way down when two electrons are 0.42 Å apart.", "The share at long range is the inverse of the electronic permittivity, which by perturbation theory in r²SCAN is 10.5, the mean of the principal values 6.4, 11.8 and 13.4. One share is a rough description of screening that differs so much by direction.", "The inverse range, μ = 1.13 Å⁻¹, is fitted to the screening, as calculated at 2666 wavevectors in the random-phase approximation on r²SCAN's bands.", "Band gap in DD-RSH-CAM, with r²SCAN's change from spin–orbit coupling: 0.99 eV. Without the coupling the band gap is 1.55 eV, indirect, from a point near k = (0, 0.17, 0.24) to the zone-boundary point k = (0, 0, 0.5). At their nearest, the two edges' k-points lie 0.30 Å⁻¹ apart. The least direct gap is 1.69 eV, at the zone-boundary point k = (0.5, 0, 0.5). Here k is in the reciprocal axes of the conventional cell.", "The hybrid's own run with the coupling didn't finish, so the change that the coupling makes is r²SCAN's. Where that change is large, the gap may be up to 0.2 eV too wide. Whether it is direct with the coupling isn't known."], "on_the_method": {"caveats": ["The hybrid's own run with the coupling didn't finish, so the change that the coupling makes is r²SCAN's. Where that change is large, the gap may be up to 0.2 eV too wide."]}}, "run_times": {"this_calculation": ["r²SCAN DFPT permittivity and Born charges with their ground state (36 atoms, 20 k-points, 80-point k-mesh for the density and further k-points of its own for the field's response): 15 min on 16 vCPUs (AMD EPYC).", "RPA@r²SCAN dielectric matrix at one q-point with its ground state (36 atoms, 2 k-points, 4,854 empty bands, 100 eV screening cutoff): 10 min on 16 vCPUs (AMD EPYC).", "DD-RSH-CAM single point (36 atoms, 6 k-points): 5.8 min on 32 vCPUs (AMD EPYC).", "DD-RSH-CAM's screened stand-in single point with band energies (36 atoms, 6 k-points, bands at 8 k-points): 8.7 min on 32 vCPUs (AMD EPYC).", "r²SCAN+SOC single point with band energies (36 atoms, 8 k-points, with a search for the band edges over many further k-points): 76 s on 16 vCPUs (AMD EPYC).", "The DFT code, check of an input that wasn't run, unfinished: 42 s on 32 vCPUs (AMD EPYC).", "r²SCAN single point (36 atoms, 10 k-points): 27 s on 4 vCPUs (AMD EPYC).", "r²SCAN single point (36 atoms, 42 k-points): 28 s on 16 vCPUs (AMD EPYC).", "r²SCAN single point with band energies, 6 runs (36 atoms, 10 k-points): from 14 s (bands at 6 k-points) to 98 s (bands at 50 k-points) on 16 vCPUs, summing to 5.2 min.", "Together these used 17 vCPU-hours."]}}